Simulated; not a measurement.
{"formula": "BaTe4O9", "space_group": "C2/c", "property": "the electronic and static permittivities, Born charges and optical vibrations at Γ", "method": {"name": "the dielectric response, starting from the crystal as relaxed in RPBE", "program": "our DFT code", "run_in": "RPBE", "as_run": ["Our DFT code calculated the response to a field and the vibrations at Γ by perturbation theory in RPBE, for the relaxed crystal."], "by_quantity": ["birefringence: RPBE, of the electrons alone, at long wavelengths; in size", "refractive index: RPBE, of the electrons alone, at long wavelengths"], "in_general": "Perturbation theory gives the electronic permittivity and, except in most magnets, the Born charges. Where it can't take the ground state's functional, another stands in. Harmonic vibrations give the ions' part. Against measurements, r²SCAN's electronic permittivity was typically 5% off (HSE06's 2%), at worst 31% high or 66% low, and the top frequency 3%. Across 120 crystals, r²SCAN's static permittivity was typically 4% off below 20, and 21% above. Our DFT code gives the electrons' response and force constants. A repeat uses VASP. Our own scripts take slopes where runs give only forces or Berry phases, impose symmetry and sum rules, find the modes, and apply Gonze and Lee's formulas."}, "notes": ["Our DFT code calculated the response to a field and the vibrations at Γ by perturbation theory in RPBE, for the relaxed crystal."], "caution": "Some of these results are doubtful; see the notes after them.", "structure": {"cell": {"a": 21.054, "b": 4.751, "c": 23.898, "beta": 112.28}, "sites": [["Ba", "8f", 0.2055, 0.2209, 0.1572], ["Te", "8f", 0.0507, 0.3181, 0.6578], ["Te", "8f", 0.0793, 0.3748, 0.5057], ["Te", "8f", 0.123, 0.1704, 0.2843], ["Te", "8f", 0.1947, 0.0418, 0.4515], ["O", "8f", 0.0033, 0.5301, 0.0567], ["O", "8f", 0.0686, 0.2989, 0.1841], ["O", "8f", 0.0994, 0.2042, 0.7491], ["O", "8f", 0.1164, 0.2884, 0.436], ["O", "8f", 0.1288, 0.2604, 0.6402], ["O", "8f", 0.1302, 0.3013, 0.0342], ["O", "8f", 0.172, 0.0478, 0.8632], ["O", "8f", 0.2069, 0.2301, 0.2763], ["O", "8f", 0.2395, 0.1816, 0.5501]], "relaxed_in": "RPBE", "starting_structure": "a measured one from the Crystallography Open Database"}, "values": {"electronic_permittivity": 3.98, "static_permittivity": 20.1, "refractive_index": 1.995, "birefringence": 0.26, "lowest_optical_vibration_at_Γ_in_cm⁻¹": 19, "highest_vibration_at_Γ_without_the_longitudinal_shift_in_cm⁻¹": 746, "highest_vibration_at_Γ_with_the_longitudinal_shift_in_cm⁻¹": 747}, "notes_on_the_results": {"notes": ["Electronic permittivity ε∞, with the ions held: 3.61 along b, and from 3.67 to 4.66 in the plane of a and c, with a mean of 3.98. Well below the gap and above the vibrations, the mean gives a refractive index of 1.995, and the birefringence is 0.260.", "Born charges in e, as means over directions, with their range over an element's sites: Ba +2.79, Te +3.86 to +3.97, O −2.59 to −1.64.", "Static permittivity, with the ions free and the cell held: 10.5 along b, and from 12.6 to 37.2 in the plane of a and c, with a mean of 20.1. Of the 16.1 that the ions add to the mean, 3.54 comes from the vibration at 82 cm⁻¹ (kinetic energy 60% Te, 21% Ba and 19% O), 2.65 from that at 226 cm⁻¹ (82% O and 18% Te) and 1.64 from that at 54 cm⁻¹ (47% Te, 33% Ba and 21% O). The lowest vibration that adds 0.1 or more is at 32 cm⁻¹ (62% Te, 20% Ba and 17% O), and adds 0.20. The polar vibrations' mean frequency, weighted by what each adds and taken over inverse squares, is 87 cm⁻¹.", "Optical vibrations at Γ, without the longitudinal shift, run from 19 to 746 cm⁻¹, and number 165. The lowest one's kinetic energy is 73% Te and 19% O, and the highest one's 89% O and 11% Te. With the field that a long polar wave brings, the highest frequency in any direction is 747 cm⁻¹.", "The lowest frequency is too near zero to tell whether the crystal would distort, since for such a vibration a real one under 20 cm⁻¹ can't be told from an imaginary one."], "on_the_method": {"caveats": ["The lowest frequency is too near zero to tell whether the crystal would distort, since for such a vibration a real one under 20 cm⁻¹ can't be told from an imaginary one."]}}, "run_times": {"this_calculation": ["Our DFT code, RPBE DFPT Γ-point phonons, permittivity and Born charges with their ground state (56 atoms, 12 k-points, further k-points of its own for the field's response): 4.3 min on 16 vCPUs (AMD EPYC)."]}}